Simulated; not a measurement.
{"formula": "SrRhO3", "space_group": "Cmcm", "property": "plasma frequency and Fermi velocity", "method": {"name": "r²SCAN", "program": "The DFT code and BoltzTraP2 26.3.1", "known_error": "In our tests on 28 metals, its plasma frequencies missed the measured ones by 13% in the median and were mostly too high, most of all in the magnets Fe and FeSn, at 1.7 and 2.6 times the measured."}, "notes": ["BoltzTraP2 interpolated the bands from 5341 irreducible k-points. The sums over the Fermi surface are at 300 K, without spin–orbit coupling. The plasma frequency is Drude's, unscreened. All electrons are taken to have one mean free path λ, which isn't calculated. Correlations that make electrons heavier are left out.", "These are the figures of the magnetic order that is given, and can change much with that order.", "The remaining notes are on the crystal's structure and ground state.", "Without a U, r²SCAN can turn an insulating oxide or halide with moments into a metal.", "r²SCAN can give a metal moments that are too large, or that the real one lacks, and can choose the wrong order."], "caution": "The crystal's structure or ground state is in some doubt; see the notes after the results.", "structure": {"cell": {"a": 3.176, "b": 10.181, "c": 7.479}, "sites": [["Sr", "4c", 0, 0.2495, 0.25], ["Rh", "4a", 0, 0, 0], ["O", "4c", 0, 0.9368, 0.25], ["O", "8f", 0, 0.3788, 0.5457]], "relaxed_in": "r²SCAN", "starting_structure": "a calculated one from the Alexandria database"}, "values": {"plasma_frequency_eV": 1.65, "rms_fermi_velocity_1e5_m_per_s": 2.11, "resistivity_times_mean_free_path_1e-16_ohm_m2": 43.5, "lowest_plasma_frequency_eV": 0.47, "highest_plasma_frequency_eV": 2.21, "resistivity_times_mean_free_path_along_best_axis_1e-16_ohm_m2": 29.8, "resistivity_times_mean_free_path_along_worst_axis_1e-16_ohm_m2": 306, "spin_polarisation_of_current_percent": -100}, "ground_state": {"method": "r²SCAN", "program": "dft", "energy_above_hull_meV_per_atom": 0, "magnetic_order": "ferromagnetic", "kind_of_order_is_decided_in_this_method": false}, "notes_on_the_results": {"notes": ["The plasma frequency is 2.21 eV along c, 1.74 along a and 0.47 along b, with a root mean square of 1.65.", "The resistivity times λ is 29.8 × 10⁻¹⁶ Ω m² along c, 31.1 along a and 306 along b, with a harmonic mean of 43.5.", "The mean plasma frequency is 0.00 eV for the majority spin and 1.65 eV for the minority spin, which add in squares. In these sums the two spins have 0.00 and 0.28 states per eV and atom. With one relaxation time, the current's spin polarisation is 100%, in favour of the minority spin.", "The remaining notes are on the crystal's structure and ground state.", "The magnetic order is undecided, since the lowest states are too close to rank with confidence.", "The ground state leaves out spin–orbit coupling, which is strong on Rh, and can change or remove the moments, and with them the order and any gap."]}, "run_times": {"this_property": ["r²SCAN single point with band energies, 16 runs (10 atoms, 768 k-points, spin-polarised): from 16 s (bands at 320 k-points) to 30 s (bands at 890 k-points) on 16 vCPUs (AMD EPYC), summing to 6.2 min.", "BoltzTraP2, band interpolation and Boltzmann transport, 4 runs (10 atoms, 7 bands): from 5 s (120 irreducible k-points) to 31 s (2,024 irreducible k-points) on 4 vCPUs (AMD EPYC), summing to 50 s.", "BoltzTraP2, band interpolation and Boltzmann transport (10 atoms, 7 bands, 5,341 irreducible k-points): 95 s on 32 vCPUs (AMD EPYC).", "Together these used 2.5 vCPU-hours."]}}